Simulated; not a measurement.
{"formula": "FeAuO4", "space_group": "I4_1md", "property": "Mössbauer parameters", "of": {"nucleus": "197Au"}, "method": {"name": "r²SCAN", "program": "dft", "known_error": "Those of linear gold(I) were 11 to 38% too small, and those of square-planar gold(III) up to 1.9 mm/s off, most of all where the measured one is near zero. These runs use the DFT code's usual PAW data, as the ground state did."}, "notes": ["The hyperfine field rests on the calculated magnetic order, leaves out its orbital and dipolar parts, which can be as large, and isn't given as a value. It has hardly been tested at this nucleus, and may be several times off.", "Spin–orbit coupling is left out, which can move the gradients at and beside Au. In our tests it moved some heavy elements' by next to nothing, and Bi's in Bi₂Se₃ by over half.", "The gradients are those of the magnetic state, whose order, uneven filling of the orbitals or slight distortion can give a site a gradient or an asymmetry that the structure's symmetry forbids.", "Where the asymmetry is near 1, the signs and Vzz's axis say little.", "The remaining notes are on the crystal's structure and ground state.", "In our tests on oxides, the gap in r²SCAN with a U missed measured ones by 0.5 eV on average, and was about as often too wide as too narrow.", "r²SCAN+U can choose the wrong magnetic order, or give one to a crystal that really has none."], "values": {"sites": {"Au": {"isomer_shift_mm_per_s": null, "quadrupole_splitting_mm_per_s": -0.33, "Vzz_1e21_V_per_m2": -2.78, "asymmetry": 0.89, "Vzz_axis": "at right angles to c (towards a neighbouring O)", "contact_hyperfine_field_T": null}}}, "structure": {"cell": {"a": 6.439, "c": 6.305}, "sites": [["Fe", "4a", 0, 0, 0], ["Au", "4a", 0, 0, 0.4829], ["O", "8b", 0, 0.1903, 0.7416], ["O", "8b", 0, 0.1949, 0.2386]], "relaxed_in": "r²SCAN+U (U = 2.5 eV on Fe)", "starting_structure": "a calculated one from the Alexandria database"}, "ground_state": {"method": "r²SCAN+U", "program": "dft", "energy_above_hull_meV_per_atom": 135, "magnetic_order": "antiferromagnetic"}, "notes_on_the_results": {"notes": ["The parameters are for atoms at rest. Velocities are for the γ ray of 77.3 keV. They are calculated without the U, on the structure and in the magnetic order that r²SCAN+U gave. The splitting has the sign of eQVzz, for the ground level's tabulated quadrupole moment Q of +547 mb (Stone, IAEA, INDC(NDS)-0833, 2021).", "At Au the isomer shift comes out as +0.76 mm/s.", "At Au the calculation gives a contact hyperfine field of size 4.8 T.", "By Löwdin's projections in the DFT code, Au's d orbitals hold 8.56 electrons, and dxy + dx²−y² − (dxz + dyz)/2 − dz² is +0.04, with z along the axis of Vzz. These counts move charge from anions to cations, so they compare only between sites with like neighbours, and to about 0.03 electron. A positive imbalance makes Vzz more positive, but uneven p orbitals, which aren't counted, often outweigh it.", "The isomer shift is against a source in Pt, from the density at the nucleus by a straight line that is fitted to the measured shifts of 12 sites. It misses those by nearly a fifth of their range, so the shift isn't given as a value.", "The remaining notes are on the crystal's structure and ground state.", "The crystal's relaxation began in space group Fdd2 with 12 atoms in the primitive cell, and ended within 0.03 Å of the higher symmetry of space group I4_1md."]}, "run_times": {"this_property": ["r²SCAN single point with electric field gradients (12 atoms, 256 k-points, spin-polarised): 2.4 min on 4 vCPUs (Intel Xeon).", "r²SCAN single point (12 atoms, 4×4×4 k-mesh, spin-polarised): 20 s on 4 vCPUs (AMD EPYC).", "r²SCAN single point (12 atoms, 256 k-points, spin-polarised): 15 s on 16 vCPUs (AMD EPYC).", "r²SCAN single point (12 atoms, 256 k-points, spin-polarised): 41 s on 16 vCPUs (AMD EPYC).", "Together these used 26 vCPU-minutes."]}}